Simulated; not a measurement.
{"formula": "AgTaO3", "space_group": "R3c", "property": "an insulator's quasiparticle gap, with spin–orbit coupling", "method": {"name": "G₀W₀ with spin–orbit coupling, starting from the crystal as relaxed in r²SCAN", "program": "dft", "run_in": "G₀W₀ with spin–orbit coupling", "as_run": ["G₀W₀ from r²SCAN, by the DFT code, on the structure that r²SCAN relaxed in the DFT code, with the screening's full dependence on frequency and without phonons. Each band edge is then moved as spin–orbit coupling moves it in r²SCAN."], "by_quantity": ["band gap, least direct gap: G₀W₀ from r²SCAN, plus r²SCAN's shift by spin–orbit coupling"], "in_general": "One step of many-body perturbation theory corrects the band edges, usually r²SCAN's. With elements beyond Ni, each then moves as spin–orbit coupling moves it in r²SCAN. Excitons and phonons are left out. On 23 heavy-atom crystals it missed measured gaps by 0.2 eV on average and 0.9 at worst, mostly too wide. Beyond those, CsF's was 0.8 too narrow. Those tests extrapolated the basis, where this calculation takes the DFT code's correction for it, and their errors needn't hold where compact d or f levels form a band edge. The DFT code calculates the quasiparticle levels, and r²SCAN's with and without the coupling. Our own scripts extrapolate the first in k-points, apply the DFT code's correction for the incomplete basis, interpolate them onto the crystal's denser bands, and add the coupling's effect.", "caveats": ["No parameter was fitted to measurement, but r²SCAN is G₀W₀'s usual start here because it came nearest to measured gaps in tests, which may have included this crystal."]}, "notes": ["G₀W₀ from r²SCAN, by the DFT code, on the structure that r²SCAN relaxed in the DFT code, with the screening's full dependence on frequency and without phonons. Each band edge is then moved as spin–orbit coupling moves it in r²SCAN."], "caution": "Some of these results are doubtful; see the notes after them.", "structure": {"cell": {"a": 5.522, "c": 13.766}, "sites": [["Ag", "6a", 0, 0, 0], ["Ta", "6a", 0, 0, 0.2511], ["O", "18b", -0.0006, 0.4417, 0.4982]], "relaxed_in": "r²SCAN", "starting_structure": "a measured one from the Crystallography Open Database"}, "values": {"band_gap_by_G₀W₀_plus_r²SCAN's_shift_by_spin–orbit_coupling_in_eV": 3.75, "least_direct_gap_by_G₀W₀_plus_r²SCAN's_shift_by_spin–orbit_coupling_in_eV": 3.76, "excess_of_the_least_direct_gap_over_the_band_gap_by_G₀W₀_plus_r²SCAN's_shift_by_spin–orbit_coupling_in_eV": 0}, "notes_on_the_results": {"notes": ["Band gap in G₀W₀, with spin–orbit coupling: 3.75 eV, direct, at Γ. Other k-points, in another valley or along a flat band, lie so near an edge in energy that whether the gap is direct is too close to tell. Taken at face value, the conduction band is about as high at the zone-boundary point k = (0, 0.5, 1) as at Γ. Here k is in the reciprocal axes of the conventional cell.", "Without the coupling the band gap is 3.82 eV, indirect, from Γ to the zone-boundary point k = (0, 0.5, 1). The least direct gap is 3.96 eV, at Γ. In r²SCAN the valence-band top lies elsewhere, at a point near k = (0.53, 0, 0.11). G₀W₀ puts the band there 0.14 eV below its own top. The steps and the error that follow are of that gap.", "In r²SCAN, G₀W₀'s two edge states lie 2.54 eV apart. With bare exact exchange in place of r²SCAN's exchange and correlation they would lie 12.9 eV apart, so screening takes back 9.0 eV. The quasiparticles' weights Z are 0.75 at the top and 0.80 at the bottom.", "Convergence: 64 k-points, with the screening and the empty bands cut off at 100 eV, give an unconverged 3.41 eV between the final edge states. Extrapolating the mesh, from 16 and 64 points, changes that by +0.02 eV. The DFT code's own correction for the incomplete basis, taken from two further runs on that finer mesh, one without it and one with it and with the program's own choice of bands and screening cutoff, changes those states' separation by +0.39 eV. The numerical error is about ±0.25 eV, mostly from the basis. That error's share from the basis isn't measured for this crystal, but is taken as 40% of the correction, and at least 0.25 eV.", "The compact d levels of Ag converge very slowly with the basis in GW, so where they form a band edge, the gap rests on the DFT code's correction for that basis, and may be off by a few tenths of an eV."], "on_the_method": {"caveats": ["The compact d levels of Ag converge very slowly with the basis in GW, so where they form a band edge, the gap rests on the DFT code's correction for that basis, and may be off by a few tenths of an eV.", "The numerical error is about ±0.25 eV, mostly from the basis. That error's share from the basis isn't measured for this crystal, but is taken as 40% of the correction, and at least 0.25 eV."], "uncertainty_of_the_calculation": {"band gap": "0.25 eV"}}}, "run_times": {"this_calculation": ["G₀W₀@r²SCAN quasiparticle energies with their ground state, 2 runs (10 atoms, 325 bands, 100 eV screening cutoff): 9 s (16 k-points) and 54 s (4×4×4 k-mesh) on 4 vCPUs (AMD EPYC).", "G₀W₀@r²SCAN quasiparticle energies without the basis correction, with their ground state (10 atoms, 4×4×4 k-mesh, 325 bands, 100 eV screening cutoff): 74 s on 4 vCPUs (Intel Xeon).", "G₀W₀@r²SCAN quasiparticle energies with the basis correction, with their ground state (10 atoms, 4×4×4 k-mesh, 246 bands, 100 eV screening cutoff): 65 s on 4 vCPUs (Intel Xeon).", "r²SCAN single point with band energies, 2 runs (10 atoms, 4×4×4 k-mesh): 4 s (bands at 7 k-points) and 6 s (bands at 2 k-points) on 4 vCPUs (AMD EPYC).", "r²SCAN+SOC single point with band energies (10 atoms, 4×4×4 k-mesh, with a search for the band edges over many further k-points): 14 s on 16 vCPUs (AMD EPYC).", "Together these used 18 vCPU-minutes."]}}